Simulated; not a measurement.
{"formula": "Mg2Pt2Al", "space_group": "C2/c", "property": "electric field gradients and quadrupole couplings", "method": {"name": "r²SCAN", "program": "dft", "known_error": "These runs use's own PAW data, which differ from the ground state's."}, "notes": ["The gradients are for atoms at rest. Vzz is the tensor's principal value of largest size. A coupling is the size of eQVzz/h, for the isotope's tabulated quadrupole moment Q (Stone, IAEA, INDC(NDS)-0833, 2021).", "Spin–orbit coupling is left out, which can move the gradients at and beside Pt. In our tests it moved some heavy elements' by next to nothing, and Bi's in Bi₂Se₃ by over half.", "We haven't compared a gradient at Pt with measurement, so the known error doesn't cover it."], "caution": "Some of these results are doubtful; see the notes after them.", "values": {"sites": {"Mg": {"Vzz_1e21_V_per_m2": 1.39, "asymmetry": 0.89, "isotope": "25Mg", "quadrupole_coupling_size_MHz": 6.7, "highest_NQR_line_MHz": 1.8}, "Pt": {"Vzz_1e21_V_per_m2": -37.3, "asymmetry": 0.38, "Vzz_axis": "towards a neighbouring Pt"}, "Al": {"Vzz_1e21_V_per_m2": -4.2, "asymmetry": 0.43, "isotope": "27Al", "quadrupole_coupling_size_MHz": 14.9, "highest_NQR_line_MHz": 4.32}}}, "structure": {"cell": {"a": 9.633, "b": 5.135, "c": 7.357, "beta": 104.35}, "sites": [["Mg", "8f", 0.1543, 0.144, 0.1525], ["Pt", "8f", 0.1292, 0.358, 0.5053], ["Al", "4e", 0, 0.6433, 0.25]], "relaxed_in": "r²SCAN", "starting_structure": "a calculated one from the Alexandria database"}, "ground_state": {"method": "r²SCAN", "program": "dft", "energy_above_hull_meV_per_atom": 50, "magnetic_order": "none"}, "notes_on_the_results": {"notes": ["By Löwdin's projections in the DFT code, Pt's d orbitals hold 9.28 electrons, and dxy + dx²−y² − (dxz + dyz)/2 − dz² is +0.13, with z along the axis of Vzz. These counts move charge from anions to cations, so they compare only between sites with like neighbours, and to about 0.03 electron. A positive imbalance makes Vzz more positive, but uneven p orbitals, which aren't counted, often outweigh it.", "The gradient at Pt is what is left of large parts that cancel.", "At Mg and Al, a coarser mesh of k-points may change the gradient by up to a quarter, or by 0.04 × 10²¹ V/m² where it is small.", "Where the asymmetry is near 1, Vzz's sign and axis say little."]}, "run_times": {"this_property": ["r²SCAN single point with electric field gradients (10 atoms, 2,304 k-points): 1.7 min on 16 vCPUs (Intel Xeon).", "r²SCAN single point with electric field gradients on a coarser k-mesh as a check (10 atoms, 1,183 k-points): 1.7 min on 4 vCPUs (Intel Xeon).", "r²SCAN single point (10 atoms, 576 k-points): 10 s on 16 vCPUs (AMD EPYC).", "Together these used 36 vCPU-minutes."]}}